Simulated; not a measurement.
{"formula": "BaRh2Si2", "space_group": "P2_1/c", "property": "electric field gradients and quadrupole couplings", "method": {"name": "r²SCAN", "program": "dft", "known_error": "In our tests on 74 crystals, 83 quadrupole couplings of various elements lay typically 10% from the measured ones, and within 25% four times in five, though small ones can be far off."}, "notes": ["The gradients are for atoms at rest. Vzz is the tensor's principal value of largest size. A coupling is the size of eQVzz/h, for the isotope's tabulated quadrupole moment Q (Stone, IAEA, INDC(NDS)-0833, 2021). A site's number counts its element's sites in the structure's order."], "caution": "Some of these results are doubtful; see the notes after them.", "structure": {"cell": {"a": 7.927, "b": 6.72, "c": 7.679, "beta": 91.36}, "sites": [["Ba", "4e", 0.2358, 0.1152, 0.4953], ["Rh", "4e", 0.1391, 0.668, 0.6717], ["Rh", "4e", 0.3785, 0.6032, 0.386], ["Si", "4e", 0.0749, 0.5781, 0.3731], ["Si", "4e", 0.4358, 0.6507, 0.6847]], "relaxed_in": "r²SCAN", "starting_structure": "a calculated one from the Materials Project"}, "values": {"sites": {"Ba": {"Vzz_1e21_V_per_m2": -7.41, "asymmetry": 0.8, "Vzz_axis": "at 77° to its shortest bond (to Rh)", "isotope": "137Ba", "quadrupole_coupling_size_MHz": 42.3, "highest_NQR_line_MHz": 23.3}, "Rh1": {"Vzz_1e21_V_per_m2": 8.52, "asymmetry": 0.46}, "Rh2": {"Vzz_1e21_V_per_m2": -1.98, "asymmetry": 0.64}, "Si1": {"Vzz_1e21_V_per_m2": -3.48, "asymmetry": 0.93}, "Si2": {"Vzz_1e21_V_per_m2": 5.65, "asymmetry": 0.61}}}, "ground_state": {"method": "r²SCAN", "program": "dft", "energy_above_hull_meV_per_atom": 0, "magnetic_order": "none"}, "notes_on_the_results": {"notes": ["At Rh1, Rh2, Si1 and Si2, a coarser mesh of k-points may change the gradient by up to a quarter, or by 0.04 × 10²¹ V/m² where it is small.", "Where the asymmetry is near 1, Vzz's sign and axis say little.", "The remaining notes are on the crystal's structure and ground state.", "Learned potentials relaxed some other structures of this formula and put them higher, and DFT didn't calculate them, so one may still be lower."]}, "run_times": {"this_property": ["r²SCAN single point with electric field gradients, 2 runs (20 atoms): 10 s (240 k-points) and 27 s (480 k-points) on 16 vCPUs (AMD EPYC)."]}}